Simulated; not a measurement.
{"title": "Dissociative adsorption, on bare Pt(111): MoF₆ dissociates at its bond to F", "sort": "dissociative adsorption", "process": "Steps of this sort occur in chemical vapour and atomic layer deposition. These molecules and this surface are one of many combinations that were calculated for comparison, and need not be a working process.", "equation": "MoF₆ → MoF₅* + F*", "notation": "A star marks what is bound to the surface.", "surface": "bare Pt(111)", "molecules": ["MoF₆, molybdenum hexafluoride"], "series": [{"series": "on several surfaces: MoF₆ dissociates at its bond to F", "what_changes": "the surface", "here": "bare Pt(111)"}, {"series": "on bare Pt(111): MF₆ dissociates at its bond to F", "what_changes": "the central atom M", "here": "Mo"}, {"series": "on bare Pt(111): MoL₆ dissociates at its bond to L", "what_changes": "the ligand L", "here": "F"}], "method": {"slab": "The slab was cut from the bulk crystal, with 4 atomic layers. The lowest 2 are held at the bulk's places. The cell has r²SCAN+rVV10's own lattice constants. For this record DFT relaxed all but the 32 held atoms of the slab's 64 (Pt₆₄), in a periodic cell of 11.10 by 11.10 Å at 120° (1.07 nm²) that is 25 Å high.", "dft": "Plane-wave PAW DFT in our DFT code, with a cutoff of 570 eV (around which the plane waves fade out), a 3×3 mesh of k-points centred on Γ, Gaussian smearing of 0.2 eV and a dipole correction. Each gas is one molecule in a box, at the same cutoff. Structures were converged on r²SCAN+rVV10's own forces, to 0.03 eV/Å unless a doubt says otherwise, by our optimiser, in which a learned potential only chooses the next point. Each energy is then a single point with a search for lower electronic states, magnetic ones included. The values in rev-vdW-DF2 and RPBE are such single points on r²SCAN+rVV10's structures, and not those methods' own minima or saddles. RPBE has no dispersion term, so can put a state that dispersion binds, as it does a large adsorbed molecule, far too high.", "search": "Paths were searched with the potential PET-MAD (PET-MAD-S 1.6, learned from r²SCAN without spin), with D3(BJ) added. From 6 choices of reacting atoms it relaxed 207 poses with the bonds half made, tried to climb from 31 of them to saddles, and drove the bonds from 20 other starts, and found 38 paths, repeats included. The choices were of these sorts: over one Pt atom; with the molecule's Mo brought to a Pt atom bonded to nine Pt, and its F to a Pt atom bonded to nine Pt; with only the ligand brought to a Pt atom bonded to nine Pt. A second learned potential made 154 further searches for saddles and relaxed 200 poses of the adsorbed gas. The path that is given began as the second potential's proposal. 3 of the lowest paths were then tried in DFT. The record gives one that runs downhill from the gas if there is one, and otherwise the lowest, preferring those without side reactions. A lower path, or another reaction altogether, may exist. Any barrier between the gas and the path's start wasn't searched for in DFT.", "zero_point_terms": "They are harmonic, from the vibrations of 9 atoms at and around the reacting bonds, with all the others held. Each is for r²SCAN+rVV10's own states, and needn't suit a method whose value is between others.", "warnings": "The optimiser's points go through the program's interface for dynamics, which can warn of a trajectory's energy whenever the search jumps to an unrelated structure. A real change of electronic state at a given structure shows against its single point, and is then listed as a doubt."}, "known_errors": ["This sort of step missed our check against measurements. Against 10 barriers from the gas to the dissociation of H₂, CH₄ and NH₃ on elemental metals, derived from experiments, r²SCAN+rVV10 was off by 0.34 eV on average (55% of their mean size), and too low in 9. Of 24 differences over 0.3 eV between those cases, r²SCAN+rVV10 had the right sign in 24, and was off by 0.26 eV (35%) on average. Most of the references are for a rigid face, where ours relaxes. That of H₂ on Ru is on the way in from the gas, where ours is a later saddle. No precursor was checked.", "In 97 random steps of this kind, searched with one potential, a second search with twice the tries found a path more than 0.1 eV lower, or one with no barrier, in 16, where barriers averaged 0.9 eV. Three slower ones hadn't ended, and neither search can find a mechanism that wasn't among its routes.", "On our structures, mostly of non-metals, VASP's single points repeated 133 of r²SCAN+rVV10's barriers to 0.008 eV on average (1% of their mean size), and 159 reaction energies to 0.012 eV (1%). A finer k-mesh moved such values by under 0.01 eV on average (under 1%), and by 0.17 eV at most.", "Energies are electronic ones, extrapolated to no smearing, with no zero-point, thermal or entropy terms and no spin–orbit coupling. They hold for this slab and coverage, and the slab's size wasn't varied for this case."], "doubts": ["Some of these results are doubtful; see the notes after them."], "reacting_bonds": {"site_and_mechanism": "with the molecule's Mo brought to a Pt atom bonded to nine Pt, and its F to a Pt atom bonded to nine Pt", "bonds_to_break": ["Mo65–F67"], "pairs_that_the_search_drew_together": ["Mo65–Pt60", "F67–Pt57"]}, "outcome": "No saddle was found. The path rose to a shallow minimum 0.28 eV above its start. So as far as it was followed, the step needs only the rise to the path's end.", "values": [{"quantity": "rise with no saddle", "definition": "The energy of the path's end less that of the adsorbed complex. r²SCAN+rVV10 found no saddle on the way. The other methods didn't test for one.", "eV": {"r²SCAN+rVV10": 0.78, "rev-vdW-DF2": 0.99, "RPBE": 1.37}, "agreement": "The slab's 2 methods with dispersion span 0.21 eV, or 27% of r²SCAN+rVV10's value.", "zero_point_term_to_add_eV": {"r²SCAN+rVV10": -0.01}}, {"quantity": "largest rise", "definition": "Each method's own largest rise from one state to a later one, between the reactants and the products, among the states that it calculated. In r²SCAN+rVV10 it's from the adsorbed complex to the path's end.", "eV": {"r²SCAN+rVV10": 0.78, "rev-vdW-DF2": 0.99, "RPBE": 1.71}, "agreement": "The slab's 2 methods with dispersion span 0.21 eV, or 27% of r²SCAN+rVV10's value.", "zero_point_term_to_add_eV": {"r²SCAN+rVV10": -0.01}}, {"quantity": "adsorption energy", "definition": "The energy of the adsorbed complex less that of the reactants apart. It's negative where the gas binds, before it reacts. Only places near the reacting sites were searched.", "eV": {"r²SCAN+rVV10": -0.64, "rev-vdW-DF2": -0.38, "RPBE": 0.34}, "agreement": "The slab's 2 methods with dispersion agree on the sign, and span 0.26 eV, or 41% of r²SCAN+rVV10's value. RPBE, without dispersion, has the opposite sign to r²SCAN+rVV10.", "zero_point_term_to_add_eV": {"r²SCAN+rVV10": -0.01}}, {"quantity": "reaction energy", "definition": "The energy of the path's end less that of the reactants apart. It's negative where the step releases energy. The product is the minimum in which this path ends, and may not be the lowest.", "eV": {"r²SCAN+rVV10": 0.14, "rev-vdW-DF2": 0.61, "RPBE": 1.71}, "agreement": "The slab's 2 methods with dispersion agree on the sign, and span 0.47 eV, or 336% of r²SCAN+rVV10's value. RPBE, without dispersion, has the same sign as r²SCAN+rVV10.", "zero_point_term_to_add_eV": {"r²SCAN+rVV10": -0.02}}], "notes": ["A separate search over sites and conformers found no product of this equation alone that lies more than 0.05 eV below this path's.", "In rev-vdW-DF2 the atoms' moments differ much from r²SCAN+rVV10's in the adsorbed complex.", "In RPBE the atoms' moments differ much from r²SCAN+rVV10's in the adsorbed complex."], "states": {"about": "All of these are r²SCAN+rVV10's, unless a key names another method. An atom's number is its place in the cell, and a bonded neighbour is any atom within about 1.3 times the sum of the covalent radii, which at a saddle can be a mere contact. Energies count from the surface before the step, with any arriving gas far away. Atoms' moments are Hirshfeld's. Where a molecule has no bound empty level, its LUMO is a state of its box. A d band's centre is taken from 10 eV below the Fermi level to 5 eV above. The dipole is the whole cell's, and is positive where its positive end is on top.", "in_order": [{"state": "the surface before the step", "is": "a minimum", "bonded_neighbours_Å": {"Pt57": "9 Pt at 2.78 to 2.79", "Pt60": "9 Pt at 2.77 to 2.79"}, "bader_charges_e": {"Pt57": -0.05, "Pt60": -0.05}, "work_function_eV": 5.82, "d_band_centres_from_the_fermi_level_eV": {"Pt57": -2.42, "Pt60": -2.43}, "dipole_e_Å": 0.0}, {"state": "the arriving gas", "is": "a molecule of MoF₆", "lengths_Å": {"Mo65–F67": 1.83}, "bonded_neighbours_Å": {"Mo65": "F70 1.83, F71 1.83, F67 1.83, F69 1.83, F68 1.83, F66 1.83", "F67": "Mo65 1.83"}, "bader_charges_e": {"Mo65": 3.25, "F67": -0.54}, "homo_lumo_gap_eV": {"r²SCAN+rVV10": 4.87}}, {"state": "the adsorbed complex", "is": "a minimum off the path, the lowest that was found with the gas whole, which may lie at another site", "energy_eV": -0.64, "lengths_Å": {"Mo65–F67": 1.87, "F70–Pt56": 2.6, "F67–Pt57": 2.62}, "bonded_neighbours_Å": {"Pt56": "9 Pt at 2.77 to 2.80", "Pt57": "9 Pt at 2.77 to 2.80", "Mo65": "F69 1.83, F66 1.83, F71 1.83, F68 1.87, F67 1.87, F70 1.87", "F67": "Mo65 1.87", "F70": "Mo65 1.87"}, "bader_charges_e": {"Pt56": 0.04, "Pt57": 0.03, "Mo65": 3.11, "F67": -0.61, "F70": -0.61, "sum over the atoms from the gas": -0.39}, "moments_muB": {"cell": 1.25, "Pt56": 0.03, "Pt57": 0.03, "Mo65": -0.26, "F67": 0.0, "F70": 0.0}, "work_function_eV": 6.34, "dipole_e_Å": -0.3}, {"state": "the path's start", "is": "a minimum", "energy_eV": -0.14, "lengths_Å": {"Mo65–F67": 2.08, "Mo65–Pt60": 2.54, "F67–Pt57": 2.12}, "other_bonds_since_the_reactants": "Pt61–F68 formed"}, {"state": "the path's end", "is": "a minimum", "energy_eV": 0.14, "lengths_Å": {"Mo65–F67": 3.36, "Mo65–Pt60": 2.46, "F67–Pt57": 1.95}, "bonded_neighbours_Å": {"Pt57": "F67 1.95, 9 Pt at 2.78 to 2.83", "Pt60": "Mo65 2.46, 9 Pt at 2.78 to 2.92", "Mo65": "F66 1.84, F71 1.86, F70 1.86, F69 1.87, F68 1.88, Pt60 2.46", "F67": "Pt57 1.95"}, "bader_charges_e": {"Pt57": 0.32, "Pt60": -0.22, "Mo65": 2.84, "F67": -0.56, "sum over the atoms from the gas": -0.61}, "work_function_eV": 6.71, "dipole_e_Å": -0.52}]}, "structures": {"about": "Positions in Å of the reacting groups and the atoms that hold them, with the vacuum along +z. The slab is periodic in its plane, so two bonded atoms may be printed a cell apart. The minima and saddles are r²SCAN+rVV10's.", "the path's start": "Pt57 5.47 6.47 12.79; Pt60 6.94 4.08 12.92; Pt61 8.41 6.47 12.79; Mo65 6.94 4.42 15.44; F66 6.94 5.51 16.93; F67 5.73 6.01 14.85; F68 8.14 6.01 14.85; F69 5.24 3.97 15.99; F70 8.64 3.97 15.99; F71 6.94 2.54 15.37", "the path's end": "Pt57 5.56 6.43 12.84; Pt60 6.98 3.98 12.99; Pt61 8.38 6.42 12.79; Mo65 7.17 3.81 15.44; F66 6.96 4.32 17.20; F67 5.46 6.62 14.77; F68 7.95 5.52 15.31; F69 5.30 3.92 15.44; F70 8.93 3.24 15.56; F71 6.89 1.99 15.63"}, "notes_on_the_results": {"doubts": ["The program warned of the electronic state or energy of the surface before the step (unconfirmed nonmagnetic state).", "The program warned of the electronic state or energy of the path's start (unconfirmed nonmagnetic state).", "The program warned of the electronic state or energy of the path's end (unconfirmed nonmagnetic state).", "The single point of the adsorbed complex has a force of 0.15 eV/Å, where the run that made its structure had 0.01. That run had no spin, and the single point has moments."]}, "run_times": ["search for the step's paths with the learned potential PET-MAD and D3(BJ) (71 atoms): 1,903 s on 16 vCPUs (AMD EPYC).", "first guesses at the step's saddles with the learned potential PET-MAD and D3(BJ) (71 atoms): 227 s on 16 vCPUs (AMD EPYC).", "searches for saddles and their ends with a learned potential, and not DFT, 3 runs (71 atoms): 39 to 149 s each on one shared H100.", "turning groups about their bonds, with no energies: 2 s on 4 vCPUs (Intel Xeon).", "relaxations with a learned potential, and not DFT, 2 runs (71 atoms): 30 to 43 s each on one shared H100.", "checks of the proposed structures with the learned potential PET-MAD and D3(BJ), 2 runs (71 atoms): 27 to 95 s each on 8 vCPUs (AMD EPYC, Intel Xeon).", "r²SCAN+rVV10 relaxation in our DFT code, with the learned potential PET-MAD choosing the steps, 8 runs (64 to 71 atoms): 84 to 2,651 s each on 16 vCPUs (AMD EPYC, Intel Xeon).", "r²SCAN+rVV10 single point in our DFT code, with a search for lower electronic states, 10 runs (64 to 71 atoms): 1,506 to 4,683 s each on 16 vCPUs (AMD EPYC, AMD EPYC 9755, Intel Xeon, Intel Xeon 6975P-C).", "r²SCAN+rVV10 relaxation of a molecule in our DFT code, with the learned potential PET-MAD choosing the steps (7 atoms): 20 s on 8 vCPUs (AMD EPYC).", "r²SCAN+rVV10 single point of a molecule in our DFT code, with a search for lower electronic states (7 atoms): 27 s on 8 vCPUs (AMD EPYC).", "r²SCAN+rVV10 search for saddles and their ends in our DFT code, with the learned potential PET-MAD choosing the steps (71 atoms): 54,035 s on 16 vCPUs (Intel Xeon).", "search for the lowest product with the learned potential PET-MAD and D3(BJ) (71 atoms): 373 s on 16 vCPUs (AMD EPYC).", "rev-vdW-DF2 single point of a molecule in our DFT code, with a search for lower electronic states (7 atoms): 30 s on 8 vCPUs (AMD EPYC).", "RPBE single point of a molecule in our DFT code, with a search for lower electronic states (7 atoms): 18 s on 8 vCPUs (AMD EPYC).", "rev-vdW-DF2 single point in our DFT code, with a search for lower electronic states (64 atoms): 333 s on 16 vCPUs (AMD EPYC).", "RPBE single point in our DFT code, with a search for lower electronic states (64 atoms): 292 s on 16 vCPUs (AMD EPYC).", "rev-vdW-DF2 single points on 2 structures in our DFT code, with a search for lower electronic states (71 atoms): 1,445 s on 32 vCPUs (Intel Xeon).", "RPBE single points on 2 structures in our DFT code, with a search for lower electronic states (71 atoms): 1,834 s on 32 vCPUs (Intel Xeon).", "r²SCAN+rVV10 force constants by finite differences in our DFT code, 3 runs (64 to 71 atoms): 392 to 4,388 s each on 16 vCPUs (AMD EPYC, AMD EPYC 9755).", "r²SCAN+rVV10 force constants by finite differences in our DFT code (7 atoms): 226 s on 8 vCPUs (AMD EPYC)."]}